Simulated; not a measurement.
{"formula": "PdNTe", "space_group": "P2_1/c", "property": "Bader charges", "method": {"name": "r²SCAN+rVV10, with Bader's analysis of the density", "program": "our DFT code", "known_error": "In our tests on over 100 crystals, our DFT code's and VASP's mean charges of an element differed by 0.01 e in the median, and by about 0.3 e at most, in perchlorates, where our DFT code's match a calculation with all the electrons."}, "notes": ["A Bader charge is not an oxidation state: in a salt it's usually smaller, and in an alloy it also counts how the atoms share the space.", "Our own script averages the atoms' charges, and gives any maximum of the density on a bond between two like atoms of a non-metal or metalloid to those atoms.", "Electrons between the atoms, as in an electride, count as an atom's unless the density has a maximum there.", "The values leave out spin–orbit coupling."], "structure": {"cell": {"a": 11.08, "b": 3.669, "c": 6.621, "beta": 97.2}, "sites": [["Pd", "4e", 0.072, 0.2498, 0.3901], ["N", "4e", 0.4696, 0.0939, 0.4539], ["Te", "4e", 0.1825, 0.7501, 0.1632]], "relaxed_in": "r²SCAN+rVV10", "starting_structure": "a calculated one from the Alexandria database"}, "values": {"mean_charges_e": {"Pd": -0.13, "N": -0.02, "Te": 0.15}, "mean_basin_volumes_Å3": {"Pd": 17.1, "N": 18.8, "Te": 30.8}}, "ground_state": {"method": "r²SCAN+rVV10", "program": "our DFT code", "energy_above_hull_meV_per_atom": 97, "magnetic_order": "none"}, "run_times": {"this_property": ["Our DFT code, r²SCAN+rVV10 single point with Bader charges (12 atoms, 336 k-points): 12 s on 16 vCPUs (AMD EPYC)."]}}